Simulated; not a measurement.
{"formula": "Rb2Pu3IrO12", "space_group": "C2", "property": "relaxed structure and formation energy", "method": {"name": "r²SCAN", "program": "dft", "known_error": "On compounds of Pa to Cm in our tests, with or without rVV10, it missed over 50 measured formation enthalpies by 0.07 to 0.08 eV per atom and 147 volumes by 2.2% on average."}, "notes": ["A learned potential took the relaxation's first steps, and DFT finished it. No distortion of lower symmetry was looked for, except any that an order of spins or orbitals brings, so the crystal may be unstable against one.", "The values with spin–orbit coupling rest on a further run, with no atom moved and the spins started along c. All the others leave it out. With Pa to Cm we haven't tested the coupling's effect on the formation energy against measurement, and it can differ much between functionals and between programs.", "The hull is built from a list of measured and predicted phases of these elements, in the same method. Most of those were relaxed by a learned potential and then loosely by DFT, which in a few left the potential's cell as it was.", "In our tests the cohesive energies of 22 transition metals missed by 0.4 eV per atom on average, and a compound carries its elements' errors in proportion.", "In our tests the cohesive energies of Th to Cm missed by up to 1 eV per atom.", "The density takes Pu's mass number as 244.", "A label such as Pu1 counts that element's sites, in the structure's order.", "Our list of phases has no other structure of this formula, so none was compared.", "A partly filled 5f shell has several states in r²SCAN, and a calculation can end in one that is up to 0.1 eV per atom above the lowest, with another gap and another ranking of the magnetic orders. An order of the 5f electrons can distort a crystal far more here than it really does: in our tests it strained a cubic one by 3.5%.", "The moments on plutonium are the spins alone, without the orbital moment, which opposes the spin and is usually as large or larger. The real moments on plutonium, and their order, may be quite different, or they may vanish.", "Plutonium has no stable isotope, so this crystal is radioactive.", "Without a U, r²SCAN can turn an insulating oxide or halide with moments into a metal.", "The magnetic orders were compared without spin–orbit coupling, which is strong on Ir, and can change which is lowest.", "r²SCAN can give a metal moments that are too large, or that the real one lacks, and can choose the wrong order."], "caution": "Some of these results are doubtful; see the notes after them.", "structure": {"cell": {"a": 12.61, "b": 7.787, "c": 7.586, "beta": 122.69}, "sites": [["Rb", "4c", 0.1348, 0, 0.8755], ["Pu", "2a", 0, 0.5577, 0], ["Pu", "4c", 0.249, 0.3068, 0.4998], ["Ir", "2b", 0, 0.5583, 0.5], ["O", "4c", 0.0607, 0.5617, 0.7931], ["O", "4c", 0.1202, 0.744, 0.5553], ["O", "4c", 0.1211, 0.3742, 0.558], ["O", "4c", 0.1267, 0.7449, 0.1713], ["O", "4c", 0.1301, 0.3757, 0.1731], ["O", "4c", 0.1778, 0.0567, 0.4304]], "relaxed_in": "r²SCAN", "before_relaxation": {"source": "a calculated one from the Alexandria database", "space_group": "R-3m", "cell": {"a": 7.819, "c": 18.058}, "sites": [["Rb", "6c", 0, 0, 0.3692], ["Pu", "9d", 0.5, 0, 0.5], ["Ir", "3a", 0, 0, 0], ["O", "18h", 0.1216, 0.8784, 0.9392], ["O", "18h", 0.1272, 0.8728, 0.1939]]}}, "values": {"formation_energy_eV_per_atom": -2.246, "energy_above_hull_meV_per_atom": 116, "cohesive_energy_eV_per_atom": 5.16, "band_gap_eV": 0.0, "states_at_fermi_level_per_eV_per_atom": 0.16, "unenhanced_sommerfeld_coefficient_mJ_per_K2_per_mol_of_atoms": 0.38, "density_g_per_cm3": 6.82, "volume_Å3_per_atom": 17.42, "magnetic_order": "ferrimagnetic", "kind_of_order_is_decided_in_this_method": true, "net_moment_μB_per_formula_unit": 5.0, "formation_energy_with_spin_orbit_eV_per_atom": -2.337, "band_gap_with_spin_orbit_eV": 0.0, "states_at_fermi_level_with_spin_orbit_per_eV_per_atom": 0.14, "dimensions_of_bonding": 3, "is_polar": true, "nearest_neighbours_Å": {"Ir–O": 1.92, "Pu–O": 1.96, "Rb–O": 3.04}, "neighbours": {"Rb": "13 O at 3.04 to 3.82 Å [1 more O at 3.97 Å]", "Pu1": "6 O (2 at 2.02, 2 at 2.03 and 2 at 2.09 Å) [PuO₆ octahedron]", "Pu2": "6 O at 1.96 to 2.17 Å [PuO₆ octahedron, uneven bonds]", "Ir": "6 O (2 at 1.92, 2 at 1.96 and 2 at 1.97 Å) [IrO₆ octahedron, angles 86 to 94°]", "O1": "1 Ir at 1.92 Å, 1 Pu at 2.09 Å and 2 Rb at 3.30 and 3.50 Å", "O2": "1 Ir at 1.97 Å, 1 Pu at 1.97 Å and 1 Rb at 3.07 Å", "O3": "1 Pu at 1.96 Å, 1 Ir at 1.96 Å and 2 Rb at 3.72 and 3.82 Å", "O4": "2 Pu at 2.03 and 2.17 Å (137° apart) and 3 Rb (1 at 3.04, 1 at 3.70 and 1 at 3.74 Å)", "O5 and O6": "2 Pu at 2.02 to 2.16 Å (137° apart) and 2 Rb at 3.32 to 3.72 Å"}, "shortest_distances_of_other_pairs_Å": {"Pu–Ir": 3.7, "Pu–Pu": 3.89}, "lowest_mixture_of_other_formulas": [{"formula": "RbPuO4", "space_group": "P2_1/c", "share_of_atoms": 0.667, "formation_energy_eV_per_atom": -2.411, "structure_is_by_analogy": true}, {"formula": "IrO2", "space_group": "P4_2/mnm", "share_of_atoms": 0.167, "formation_energy_eV_per_atom": -0.949, "structure_is_from": "the Materials Project"}, {"formula": "PuO2", "space_group": "Fm-3m", "share_of_atoms": 0.167, "formation_energy_eV_per_atom": -3.581, "structure_is_from": "the Materials Project"}], "energy_above_that_mixture_meV_per_atom": 116}, "notes_on_the_results": {"notes": ["The states at the Fermi level are averaged over about 0.1 eV. Its bands overlap so little that this average may be what gives it most of them, so they and the Sommerfeld coefficient are only rough.", "The crystal's relaxation began in space group R-3m with 18 atoms in the primitive cell, and didn't keep that symmetry.", "Through its 6 O, each Pu shares corners with 4 Pu (Pu–O–Pu 137°) and 2 Ir. Through its 6 O, Ir shares corners with 6 Pu. That count leaves out Rb.", "The formation energy is relative to bcc Rb, distorted δ-Pu (not its usual form, antiferromagnetic in r²SCAN, unlike the real metal), fcc Ir and O₂ molecules.", "Relaxing the crystal in its magnetic order failed or led to another order, so its structure is not its own minimum.", "It has no gap, as the valence and conduction bands overlap, by at least 0.20 eV. r²SCAN puts the filled 5f levels of plutonium too high and the empty ones too low, which can close a gap, and then makes its magnetic order unreliable.", "With spin–orbit coupling it has no gap, as the valence and conduction bands, of both spins together, overlap by at least 0.07 eV. Without it there is none, as they overlap by at least 0.20 eV. The two overlaps come from different k-points, so a change in them needn't all be the coupling's."]}, "run_times": {"relaxation_and_ground_state": ["The learned potential PET-OMat, first guess at the structure, which DFT may not use (18 atoms): 9 s on 4 vCPUs (AMD EPYC).", "r²SCAN single point, 4 runs (18 atoms): from 32 s (4×4×4 k-mesh, light settings) to 1.9 min (4×4×4 k-mesh, spin-polarised, light settings) on 4 vCPUs (Intel Xeon), summing to 5.3 min.", "r²SCAN single point, 23 runs (spin-polarised): from 30 s (18 atoms, 3×3×3 k-mesh) to 21 min (36 atoms, 168 k-points) on 16 vCPUs, summing to 84 min.", "r²SCAN relaxation, 4 runs (spin-polarised): from 2.7 min (18 atoms, 5×5×5 k-mesh, 9 steps) to 51 min (36 atoms, 75 k-points, 13 steps) on 16 vCPUs, summing to 85 min.", "r²SCAN single point with band energies, 5 runs (18 atoms, 336 k-points, spin-polarised): from 2.0 min (bands at 15 k-points) to 7.8 min (bands at 239 k-points) on 16 vCPUs, summing to 29 min.", "r²SCAN single point with density of states (18 atoms, 60 k-points, 480-point k-mesh for the density of states, spin-polarised): 47 s on 16 vCPUs (AMD EPYC).", "r²SCAN+SOC single point with density of states (18 atoms, 60 k-points, 480-point k-mesh for the density of states): 20 min on 16 vCPUs (Intel Xeon).", "r²SCAN+SOC single point with band energies (18 atoms, 60 k-points, bands at 17 k-points): 3.1 min on 16 vCPUs (AMD EPYC).", "Together these used 59 vCPU-hours."]}}